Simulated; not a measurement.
{"subject": "Diffusion of one O adatom on Rh(100)", "series": ["Adatoms on Rh(100), in which the adatom changes", "O adatoms on metals' fcc (100) faces, in which the substrate's metal changes"], "substrate": "The cell has Rh₈₀ and one adatom, in 10.71 × 10.71 Å at 90°, and is 23.1 Å high. It was cut from the fcc crystal (a = 3.788 Å in r²SCAN+rVV10), with close-packed rows along x, and its lowest 32 atoms are held. The clean slab was relaxed in each semilocal method, also from one random shake, which found nothing lower by over 0.02 eV. No other reconstruction was tried, whatever the real face does.", "method": {"r²SCAN+rVV10": "Plane-wave PAW in the DFT code, with a cutoff of 570 eV (the middle of a smooth one), 3 × 3 k-points centred on Γ, Gaussian smearing of 0.15 eV extrapolated to zero, and a dipole correction. Sites and saddles were run without spin, unless a test of each found a lower magnetic state. Each site and saddle is converged to 0.03 eV/Å on DFT's own forces, and each saddle's DFT curvature along its path is negative or nearly zero, unless a doubt says otherwise. Forces had an SCF tolerance of 1e-6 eV an atom, which is looser than the default. Each energy had the default, and the program's search for lower electronic states.", "PBEsol": "Converged in the same way at its own lattice constant (-0.2%), with a cutoff of 510 eV. Its points began at r²SCAN+rVV10's, and it had no search of its own for other sites or paths.", "RPBE": "Converged in the same way at its own lattice constant (+1.7%), with a cutoff of 510 eV. Its points began at r²SCAN+rVV10's, and it had no search of its own for other sites or paths.", "search": "The learned potential PET-MAD-S v1.6.0, corrected to this case's 10 r²SCAN+rVV10 points, proposed the structures. From 5 unlike places it found 2 sites and traced 2 paths between sites. Exchange with the surface's atoms isn't covered. Every energy here is DFT's, but which sites a saddle joins, and the stability of each point in other directions, rest on that corrected potential.", "left_out": "The energies have no zero-point or thermal part, and no spin–orbit coupling. The cell is neutral, and the surface has no defects but those named."}, "known_errors": ["Against 87 measured barriers on flat faces, mostly of metals, r²SCAN+rVV10's median error is 26% (0.08 eV), more often too high than too low, which misses our mark of 20%. Between cases that share an adatom or a substrate and differ by over 0.1 eV, it has the right order in 169 of 186 pairs, with a mean error of 47% of the mean difference. The measurements have errors too, and those of different laboratories sometimes differ severalfold. On the 67 that all three have, the median errors are 25% in r²SCAN+rVV10, 26% in PBEsol and 19% in RPBE.", "Against 26 measured adsorption energies of metal atoms, nearly all on metals, r²SCAN+rVV10's median error is 26% (0.53 eV; always guessing the measured median gives 15%), and it binds too strongly in 21. That misses our mark of 10%.", "A harder search from other starts, begun on another potential, was made for 24 random cases of this sort. It changed none of 31 barriers by over 0.03 eV, and 2 more had a value in only one of the searches. Rearranged structures are only met by chance, and it met one over 0.1 eV below the usual search's lowest in 1 of those cases. In one its lowest site was 1.6 eV (20%) higher.", "In 15 random cases on flat metals, two more layers with a finer k-mesh and more vacuum changed barriers by a mean of 0.01 eV (2% of their mean size) and at most 0.03 eV, and adsorption energies by a mean of 0.04 eV (1% or less of their mean size) and at most 0.14 eV. In 1 case the larger cell gave no barrier. In one more the two cells' lowest sites were unlike structures, 2.8 eV apart.", "In 11 random cases on flat metals, a wider cell changed barriers by a mean of 0.01 eV (3% of their mean size) and at most 0.07 eV, and adsorption energies by a mean of 0.04 eV (1% of their mean size) and at most 0.11 eV. In one more the two cells' lowest sites were unlike structures, 1.1 eV apart."], "meanings": "An adsorption energy is from the clean slab and the free atom, and is negative where the atom binds. A barrier for hopping is the highest saddle on the lowest route that was found from the adatom's lowest site to a copy of it, less that site's energy. A structure counts as rearranged, and not as a site, if an atom of the slab has left its place, or if the adatom lies over 2 Å below where it would touch the slab from above (by covalent radii).", "doubts": ["Some of these results are doubtful; see the notes after them."], "energies_eV": {"barrier for hopping, in the easiest direction": {"r²SCAN+rVV10": 0.256, "PBEsol": 0.228, "RPBE": 0.077}, "adsorption energy": {"r²SCAN+rVV10": -5.151, "PBEsol": -5.639, "RPBE": -4.576}}, "agreement_between_methods": ["The barrier for hopping spans 0.179 eV among these 3 methods, or 96% of their mean size.", "The adsorption energy spans 1.063 eV among these 3 methods, or 21% of their mean size.", "They agree on the sign of each energy that more than one of them gives."], "rates_per_second": {"about": "At 25, 100, 250 and 400 °C, for crossing one copy of that saddle from the site that its barrier counts from, by transition-state theory with no tunnelling or recrossing. Every method takes r²SCAN+rVV10's prefactors, which treat the adatom alone, on a held slab, as a quantum harmonic oscillator. The prefactors haven't been checked against measurements, and an error of 0.1 eV in a barrier changes a rate 49-fold at 25 °C and 5.6-fold at 400 °C.", "hopping, in the easiest direction": {"prefactor": "1.7e12, 1.8e12, 1.9e12, 2.0e12 (from vibrations of 6.1, 6.1 and 11.9 THz at the site, and 13.5 and 15.9 THz across the saddle)", "note": "The barrier is under 3 kT from 25 °C in RPBE. The motion is then no longer by separate hops, and the rate is only a scale.", "r²SCAN+rVV10": "7.8e7, 6.3e8, 6.6e9, 2.4e10", "PBEsol": "2.3e8, 1.5e9, 1.2e10, 3.9e10", "RPBE": "8.3e10, 1.6e11, 3.5e11, 5.2e11", "fastest_over_slowest": "1.1e3, 2.6e2, 53, 22"}}, "routes_in_r²SCAN+rVV10": {"barrier for hopping, in the easiest direction": "Routes of this height span the whole plane. On the corrected potential one of them has 2 moves, of 1.4 and 1.3 Å, and advances by (2.7, 0.0) Å."}, "sites_and_saddles_in_r²SCAN+rVV10": {"lowest site": {"place": "a fourfold hollow", "nearest_neighbours_A": "2 Rh at 2.12, 2 Rh at 2.13", "height_over_the_clean_slab's_outermost_atom_A": 1.02, "most_displaced_atom_of_the_slab": "Rh, by 0.05 Å", "adatom's_Bader_charge_e": -0.86, "adatom's_Hirshfeld_moment_muB": 0.0, "change_in_the_work_function_eV": 0.08, "atoms_around_the_adatom_A": "O 0.00 0.00 0.00; Rh 1.33 1.33 -0.98; Rh 1.33 -1.33 -0.98; Rh -1.33 1.33 -0.98; Rh -1.33 -1.33 -0.99; Rh 0.00 0.00 -2.89; Rh 2.69 0.00 -2.84; Rh 0.00 2.69 -2.84; Rh 0.00 -2.69 -2.84; Rh -2.70 0.00 -2.84"}, "saddle of the hop": {"energy_over_the_lowest_site_eV": 0.256, "place": "0.4 Å from a bridge", "nearest_neighbours_A": "2 Rh at 1.89", "height_over_the_clean_slab's_outermost_atom_A": 1.32, "most_displaced_atom_of_the_slab": "Rh, by 0.12 Å", "adatom's_Bader_charge_e": -0.76, "adatom's_Hirshfeld_moment_muB": 0.0, "change_in_the_work_function_eV": 0.12, "adatom's_rough_share_of_the_motion_along_the_path": 0.97, "atoms_around_the_adatom_A": "O 0.00 0.00 0.00; Rh 0.37 -1.40 -1.21; Rh 0.37 1.40 -1.21; Rh -2.36 1.35 -1.32; Rh -2.36 -1.35 -1.32; Rh -0.98 0.00 -3.12; Rh 1.72 0.00 -3.13; Rh 3.07 -1.35 -1.33; Rh 3.07 1.35 -1.33"}, "other site 1": {"energy_over_the_lowest_site_eV": 0.248, "place": "a bridge", "nearest_neighbours_A": "2 Rh at 1.88", "height_over_the_clean_slab's_outermost_atom_A": 1.35, "most_displaced_atom_of_the_slab": "Rh, by 0.14 Å", "adatom's_Bader_charge_e": -0.75, "adatom's_Hirshfeld_moment_muB": 0.0, "change_in_the_work_function_eV": 0.13, "atoms_around_the_adatom_A": "O 0.00 0.00 0.00; Rh 0.00 1.41 -1.24; Rh 0.00 -1.41 -1.24; Rh 2.72 1.35 -1.36; Rh 2.72 -1.35 -1.36; Rh -2.72 1.35 -1.36; Rh -2.72 -1.35 -1.36; Rh 1.35 0.00 -3.15; Rh -1.35 0.00 -3.15"}}, "clean_surface": {"work_function_eV": {"r²SCAN+rVV10": 5.21, "PBEsol": 5.24, "RPBE": 4.9}, "top_layer's_d_band_centre_from_the_Fermi_level_eV": {"r²SCAN+rVV10": {"Rh": -1.83}}}, "free_atom": {"moment_muB": {"r²SCAN+rVV10": 2.0, "PBEsol": 2.0, "RPBE": 2.0}}, "notes_on_the_results": {"doubts": ["For the lowest site, saddle of the hop, other site 1 and clean slab, the program warned in r²SCAN+rVV10 that it couldn't rule out a lower magnetic state."]}, "run_times": ["r²SCAN+rVV10 relaxation of a bulk metal in the DFT code (1 atoms): 9 s on 8 vCPUs (AMD EPYC).", "r²SCAN+rVV10 relaxation of a clean slab (80 atoms): 1,579 s on 16 vCPUs (AMD EPYC).", "search for sites and paths on the learned potential PET-MAD-S v1.6.0 (81 atoms): 89 s on 8 vCPUs (AMD EPYC).", "r²SCAN+rVV10 single points that steer the search in the DFT code (81 atoms): 535 s on 16 vCPUs (Intel Xeon).", "search for sites and paths on the learned potential PET-MAD-S v1.6.0, corrected to the DFT points so far, 2 runs (81 atoms): 120 to 145 s each on 8 vCPUs (AMD EPYC, Intel Xeon).", "r²SCAN+rVV10 points that settle a minimum, and its search for lower states, in the DFT code, 2 runs (81 atoms): 4,414 to 4,893 s each on 16 vCPUs (AMD EPYC, Intel Xeon).", "r²SCAN+rVV10 points that settle a saddle, and its search for lower states, in the DFT code (81 atoms): 3,096 s on 16 vCPUs (AMD EPYC).", "r²SCAN+rVV10 single point of a clean slab, with the search for lower states, in the DFT code (80 atoms): 2,273 s on 16 vCPUs (AMD EPYC).", "r²SCAN+rVV10 states of a free atom in the DFT code (1 atoms): 51 s on 8 vCPUs (AMD EPYC).", "r²SCAN+rVV10 single points for the adatom's vibrations in the DFT code, 2 runs (81 atoms): 490 to 697 s each on 16 vCPUs (Intel Xeon).", "PBEsol relaxation of a bulk metal in the DFT code (1 atoms): 8 s on 8 vCPUs (AMD EPYC).", "PBEsol relaxation of a clean slab, 2 runs (80 atoms): 23 to 301 s each on 16 vCPUs (AMD EPYC).", "PBEsol single point of a clean slab, with the search for lower states, in the DFT code (80 atoms): 346 s on 16 vCPUs (AMD EPYC).", "PBEsol states of a free atom in the DFT code (1 atoms): 16 s on 8 vCPUs (AMD EPYC).", "PBEsol points that settle a minimum, and its search for lower states, in the DFT code, 2 runs (81 atoms): 400 to 516 s each on 16 vCPUs (Intel Xeon).", "PBEsol points that settle a saddle, and its search for lower states, in the DFT code (81 atoms): 857 s on 16 vCPUs (Intel Xeon).", "RPBE relaxation of a bulk metal in the DFT code (1 atoms): 8 s on 8 vCPUs (AMD EPYC).", "RPBE relaxation of a clean slab, 2 runs (80 atoms): 21 to 274 s each on 16 vCPUs (AMD EPYC).", "RPBE single point of a clean slab, with the search for lower states, in the DFT code (80 atoms): 524 s on 16 vCPUs (AMD EPYC).", "RPBE states of a free atom in the DFT code (1 atoms): 16 s on 8 vCPUs (AMD EPYC).", "RPBE points that settle a minimum, and its search for lower states, in the DFT code, 2 runs (81 atoms): 576 to 730 s each on 16 vCPUs (AMD EPYC, Intel Xeon).", "RPBE points that settle a saddle, and its search for lower states, in the DFT code (81 atoms): 1,407 s on 16 vCPUs (Intel Xeon)."]}